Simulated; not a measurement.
{"material": "amorphous SiO₂/largely crystalline HfO₂ with an oxide layer of 75% Ta and 25% Be", "family": "dipole layers between amorphous silica and largely crystalline hafnia", "design": {"dopant": "Ta", "codopant": "Be", "share": 25}, "added_cations_1e14_per_cm2": {"Be": 1.81, "Ta": 5.44}, "method": "Learned potentials made this structure. NEP89 quenched the two films, and PET-MAD relaxed them, and then, with every mass set to 25 u, melted the middle of the stack at 5000 K, held it at 3200 K for 4.5 ps, cooled it to 1400 K in 9 ps and then to 100 K, and relaxed it. r²SCAN at 500 eV (PAW, Γ point, dipole correction) then relaxed it for up to 12 steps, towards 0.12 eV/Å. Atoms tagged 0 stayed where the potentials put them, and those tagged 2 moved as one body. The undoped stacks' and crystalline oxides' values were calculated beforehand in the DFT code, with the same PAW files. A threshold shift is the vacuum step of a blank, which is the same stack with a layer of HfO₂, less this stack's.", "check_against_measurements": "This method missed its check: for six elements, differences between mean shifts were 0.32 V off, where 0.25 was allowed and predicting no change gives 0.44. That supports a large change's direction, and not its size. The other quantities are unchecked. No measured shift was compared for Be.", "limits": "There is no silicon channel, gate metal or fixed charge, and the layer was put at the interface by hand. The potentials have no explicit long-range electrostatics. PET-MAD's energies favour large dipoles more than r²SCAN's do, so it probably exaggerates differences between layers. The slab's free faces can set its gap. The melt's height is fixed by an assumed volume for each oxide, which the added thickness mostly repeats.", "note": "This is one small glass. Its step scatters from glass to glass by 0.6 to 1.2 V, depending on the layer, so only the mean of many is a prediction. A state's shares are as the DFT code divides it among the atoms, and another division would give other shares.", "zero_of_the_shifts": "The blank only adds HfO₂ to HfO₂, which should shift nothing, yet its vacuum step lies 0.26 ± 0.05 V from that of the stack with no layer, for an unknown cause. So the zero of these shifts is unsure by about that much, and those from the blank were mostly more negative than the measured ones. This layer's mean shift is negative from the blank and positive from the stack with no layer, so the calculation doesn't show which way it moves a threshold.", "threshold_shift_of_all_cells_V": {"mean": -0.051, "standard_error": 0.069, "cells": 128, "mean_from_the_stack_with_no_layer": 0.214}, "r2SCAN": {"vacuum_step_hafnia_less_silica_eV": -1.62, "slab_gap_eV": 3.981, "highest_filled_state_shares": {"O": 0.95, "Si": 0.0, "Hf": 0.05, "Ta": 0.0, "Be": 0.0}, "lowest_empty_state_shares": {"O": 0.35, "Si": 0.0, "Hf": 0.12, "Ta": 0.53, "Be": 0.0}, "threshold_shift_V": 0.095, "largest_force_left_eV_per_angstrom": 0.088, "dopants": {"Be": {"effective_coordination_number": 2.89, "oxygen_bond_angstrom": 1.545, "share_of_its_oxygens_on_Si": 0.4, "share_of_its_oxygens_on_Hf": 0.2}, "Ta": {"effective_coordination_number": 4.45, "oxygen_bond_angstrom": 1.894, "share_of_its_oxygens_on_Si": 0.12, "share_of_its_oxygens_on_Hf": 0.71}}, "Si_O_Si_bridges": 44, "oxygens_on_one_Si": 8, "O_O_bonds": 0}, "structure_from_the_learned_potentials": {"cell_angstrom": [10.5, 10.5, 29.0], "elements": "O Si Si O O O Si O O O O Si O Si Si O Si Si O O O Si Si O O O O O O O O O Si O O O Si Si O O O Si O O O O Si O Si O Si O O O O Si O O Si Si O O Si Si O O Si O Si O O O Hf O O Hf O O Hf O O O Hf Hf Hf O O Hf O O Hf O O Hf O O O Hf O O O O O O Hf Hf O O O O O O O O O O O Hf Hf O O O O O O Hf Hf O O Hf O O Hf Hf Hf O O O O Hf O Hf Hf Hf Ta O O O Ta O O O O Ta Ta O O Ta O Be O O O Ta O O O Be O", "tags": "1101111001111010111110111011011110010100000000110000011001111100100100001221221122211221221112221111111221112112122212211121221222112222211112211111111111111111111111111", "positions_angstrom": [[1.427, 2.53, 9.529], [1.616, 7.985, 9.22], [0.545, 3.571, 8.671], [0.3, 2.796, 11.96], [10.129, 4.364, 9.747], [5.85, 2.062, 12.573], [4.601, 1.704, 11.55], [4.433, 6.752, 5.084], [5.133, 9.379, 5.58], [8.622, 9.149, 10.098], [4.854, 5.47, 9.321], [8.664, 4.854, 10.246], [9.406, 3.229, 14.159], [8.955, 9.348, 6.721], [5.421, 9.556, 11.696], [5.259, 4.156, 5.14], [9.645, 8.204, 10.909], [7.182, 1.172, 12.784], [0.06, 9.23, 11.76], [5.084, 1.605, 9.997], [8.755, 4.55, 11.863], [8.358, 6.497, 7.975], [1.651, 9.568, 11.631], [2.355, 3.234, 14.198], [3.48, 2.788, 11.756], [4.256, 7.725, 7.522], [8.599, 6.364, 9.591], [10.107, 7.832, 14.257], [6.817, 6.023, 7.898], [4.262, 0.163, 11.998], [7.795, 0.86, 14.283], [6.853, 10.187, 12.228], [5.884, 0.395, 9.268], [9.848, 2.943, 7.697], [9.446, 10.3, 7.935], [5.106, 8.242, 12.534], [4.066, 5.213, 5.518], [0.759, 1.742, 10.806], [5.896, 3.523, 7.551], [5.955, 1.586, 5.625], [10.474, 4.151, 5.408], [6.244, 3.152, 6.005], [1.408, 8.662, 7.758], [2.59, 8.597, 5.517], [10.284, 9.016, 5.796], [8.441, 7.936, 7.295], [8.278, 3.968, 15.144], [7.448, 0.81, 9.322], [6.064, 0.06, 6.239], [7.864, 3.404, 5.818], [1.165, 8.214, 6.225], [2.559, 4.74, 5.071], [1.379, 4.453, 7.574], [8.841, 7.265, 11.968], [9.981, 0.99, 10.16], [1.242, 4.994, 6.022], [0.971, 6.608, 6.054], [2.524, 6.645, 9.122], [9.34, 3.157, 12.541], [8.886, 0.096, 9.413], [5.586, 9.497, 10.076], [7.266, 4.189, 9.698], [9.262, 3.897, 6.483], [3.867, 6.323, 8.311], [2.277, 9.069, 10.209], [5.434, 0.229, 7.739], [4.122, 8.143, 5.924], [0.227, 7.51, 9.89], [6.134, 4.733, 8.612], [9.126, 5.378, 7.124], [7.634, 10.082, 6.082], [3.843, 5.244, 7.118], [1.586, 8.267, 14.623], [5.611, 7.702, 22.112], [5.61, 10.425, 21.919], [0.562, 2.329, 18.645], [9.11, 7.701, 22.111], [7.362, 5.215, 23.874], [1.926, 5.265, 19.75], [3.996, 8.908, 20.202], [9.113, 10.424, 21.92], [0.36, 2.774, 23.924], [9.11, 3.922, 23.501], [9.103, 5.536, 19.751], [7.403, 2.487, 18.233], [3.86, 5.216, 23.874], [9.108, 2.45, 22.111], [3.978, 7.449, 18.692], [3.86, 8.024, 23.926], [7.36, 2.774, 23.929], [8.947, 10.495, 19.856], [0.498, 1.065, 20.285], [2.393, 6.314, 18.198], [9.112, 9.171, 23.502], [0.361, 8.023, 23.925], [0.361, 10.466, 23.876], [0.916, 8.068, 16.564], [4.041, 9.9, 16.732], [7.344, 6.396, 20.333], [4.745, 6.25, 15.574], [2.746, 9.129, 18.062], [3.877, 6.07, 20.302], [5.647, 9.793, 15.33], [0.359, 5.216, 23.874], [2.111, 3.921, 23.5], [5.862, 5.094, 19.767], [3.44, 1.337, 16.111], [8.896, 9.371, 16.707], [7.36, 10.464, 23.876], [2.559, 3.394, 19.209], [8.204, 3.466, 16.678], [9.112, 5.175, 21.916], [3.847, 1.029, 20.28], [2.111, 10.424, 21.919], [5.611, 5.176, 21.918], [5.611, 2.45, 22.113], [7.483, 9.264, 19.59], [5.611, 3.922, 23.501], [7.36, 6.586, 22.4], [3.51, 3.803, 16.723], [0.106, 4.143, 19.296], [0.369, 6.468, 20.325], [2.111, 2.45, 22.111], [7.199, 1.236, 20.121], [3.861, 2.774, 23.927], [3.86, 1.335, 22.402], [5.4, 7.838, 14.43], [7.361, 8.023, 23.928], [2.11, 5.175, 21.918], [2.111, 9.171, 23.502], [1.313, 0.033, 14.817], [0.037, 9.261, 19.177], [0.36, 6.586, 22.4], [5.611, 9.172, 23.502], [0.359, 1.335, 22.401], [2.11, 7.702, 22.109], [3.86, 10.465, 23.877], [2.2, 1.122, 18.297], [9.214, 1.529, 18.5], [2.342, 10.234, 19.8], [0.716, 2.424, 16.581], [7.36, 1.336, 22.402], [3.86, 6.586, 22.4], [5.632, 10.13, 19.69], [1.802, 1.74, 15.272], [4.387, 4.546, 13.65], [3.537, 8.536, 15.309], [7.133, 0.883, 16.991], [8.524, 6.975, 13.834], [4.925, 0.84, 18.068], [1.711, 0.69, 11.557], [2.294, 8.778, 12.852], [5.398, 3.274, 18.721], [3.774, 2.434, 18.067], [10.029, 8.238, 17.663], [7.459, 8.311, 14.734], [7.717, 4.075, 19.432], [3.412, 5.045, 15.248], [2.077, 6.209, 14.767], [3.379, 3.507, 13.032], [6.843, 3.809, 14.461], [5.457, 6.182, 18.274], [6.573, 6.278, 13.604], [7.472, 10.19, 15.68], [9.236, 6.614, 18.063], [8.814, 5.524, 15.004], [8.372, 1.954, 12.063], [5.991, 4.849, 13.801], [5.32, 8.883, 17.923]]}, "structure_after_r2SCAN": {"cell_angstrom": [10.5, 10.5, 29.0], "elements": "O Si Si O O O Si O O O O Si O Si Si O Si Si O O O Si Si O O O O O O O O O Si O O O Si Si O O O Si O O O O Si O Si O Si O O O O Si O O Si Si O O Si Si O O Si O Si O O O Hf O O Hf O O Hf O O O Hf Hf Hf O O Hf O O Hf O O Hf O O O Hf O O O O O O Hf Hf O O O O O O O O O O O Hf Hf O O O O O O Hf Hf O O Hf O O Hf Hf Hf O O O O Hf O Hf Hf Hf Ta O O O Ta O O O O Ta Ta O O Ta O Be O O O Ta O O O Be O", "tags": "1101111001111010111110111011011110010100000000110000011001111100100100001221221122211221221112221111111221112112122212211121221222112222211112211111111111111111111111111", "positions_angstrom": [[1.484, 2.589, 9.519], [1.649, 8.027, 9.235], [0.545, 3.571, 8.671], [0.413, 2.916, 11.964], [10.125, 4.366, 9.733], [5.999, 2.383, 12.519], [4.712, 1.998, 11.549], [4.433, 6.752, 5.084], [5.133, 9.379, 5.58], [8.661, 9.278, 10.172], [4.855, 5.472, 9.32], [8.68, 4.9, 10.234], [9.57, 3.506, 14.173], [8.955, 9.348, 6.721], [5.494, 9.842, 11.804], [5.259, 4.156, 5.14], [9.728, 8.365, 10.961], [7.279, 1.453, 12.83], [0.17, 9.396, 11.765], [5.124, 1.786, 9.976], [8.832, 4.69, 11.851], [8.358, 6.497, 7.975], [1.758, 9.707, 11.62], [2.601, 3.642, 14.289], [3.63, 3.112, 11.816], [4.256, 7.725, 7.522], [8.625, 6.404, 9.587], [10.299, 8.251, 14.379], [6.817, 6.023, 7.898], [4.372, 0.487, 12.089], [7.834, 1.27, 14.369], [6.94, 10.454, 12.325], [5.892, 0.529, 9.264], [9.848, 2.943, 7.697], [9.446, 10.3, 7.935], [5.173, 8.576, 12.716], [4.066, 5.213, 5.518], [0.799, 1.838, 10.799], [5.896, 3.523, 7.551], [5.955, 1.586, 5.625], [10.474, 4.151, 5.408], [6.244, 3.152, 6.005], [1.408, 8.662, 7.758], [2.59, 8.597, 5.517], [10.284, 9.016, 5.796], [8.441, 7.936, 7.295], [8.476, 4.32, 15.142], [7.471, 0.911, 9.282], [6.064, 0.06, 6.239], [7.864, 3.404, 5.818], [1.165, 8.214, 6.225], [2.559, 4.74, 5.071], [1.379, 4.453, 7.574], [8.973, 7.457, 12.079], [10.007, 1.104, 10.141], [1.242, 4.994, 6.022], [0.971, 6.608, 6.054], [2.53, 6.668, 9.13], [9.474, 3.351, 12.557], [8.908, 0.188, 9.403], [5.616, 9.699, 10.187], [7.278, 4.221, 9.708], [9.262, 3.897, 6.483], [3.867, 6.323, 8.311], [2.351, 9.099, 10.224], [5.434, 0.229, 7.739], [4.122, 8.143, 5.924], [0.255, 7.612, 9.941], [6.134, 4.733, 8.612], [9.126, 5.378, 7.124], [7.634, 10.082, 6.082], [3.843, 5.244, 7.118], [1.793, 8.678, 14.75], [5.885, 8.231, 22.296], [5.884, 10.954, 22.102], [0.822, 2.86, 18.796], [9.385, 8.23, 22.294], [7.637, 5.744, 24.057], [2.191, 5.787, 19.935], [4.268, 9.45, 20.394], [9.387, 10.954, 22.103], [0.634, 3.304, 24.107], [9.385, 4.451, 23.684], [9.378, 6.06, 19.913], [7.657, 3.005, 18.323], [4.134, 5.745, 24.057], [9.383, 2.98, 22.294], [4.234, 7.971, 18.892], [4.134, 8.553, 24.109], [7.634, 3.303, 24.112], [9.202, 11.053, 20.034], [0.761, 1.613, 20.459], [2.644, 6.851, 18.402], [9.386, 9.7, 23.686], [0.635, 8.553, 24.109], [0.636, 10.995, 24.06], [1.154, 8.594, 16.71], [4.231, 10.382, 16.892], [7.618, 6.898, 20.515], [4.924, 6.639, 15.674], [2.976, 9.653, 18.272], [4.15, 6.601, 20.489], [5.827, 10.202, 15.52], [0.634, 5.745, 24.057], [2.385, 4.45, 23.684], [6.142, 5.609, 19.925], [3.614, 1.799, 16.263], [9.106, 9.837, 16.814], [7.635, 10.993, 24.059], [2.825, 3.93, 19.356], [8.405, 3.879, 16.698], [9.386, 5.704, 22.1], [4.12, 1.568, 20.46], [2.386, 10.953, 22.102], [5.885, 5.705, 22.101], [5.885, 2.98, 22.297], [7.746, 9.81, 19.763], [5.885, 4.451, 23.684], [7.634, 7.116, 22.584], [3.72, 4.28, 16.834], [0.385, 4.68, 19.444], [0.637, 6.996, 20.511], [2.385, 2.979, 22.294], [7.452, 1.776, 20.287], [4.135, 3.304, 24.11], [4.134, 1.864, 22.585], [5.594, 8.256, 14.592], [7.635, 8.552, 24.111], [2.384, 5.704, 22.101], [2.385, 9.7, 23.685], [1.553, 0.465, 14.92], [0.243, 9.822, 19.3], [0.634, 7.115, 22.583], [5.886, 9.701, 23.686], [0.633, 1.865, 22.584], [2.384, 8.231, 22.293], [4.135, 10.994, 24.06], [2.461, 1.658, 18.486], [9.462, 2.09, 18.673], [2.615, 10.782, 19.99], [0.943, 2.863, 16.728], [7.634, 1.865, 22.586], [4.134, 7.116, 22.583], [5.895, 10.673, 19.851], [1.995, 2.177, 15.385], [4.59, 4.966, 13.679], [3.721, 8.979, 15.486], [7.371, 1.34, 17.142], [8.714, 7.384, 13.964], [5.142, 1.348, 18.219], [1.823, 0.818, 11.478], [2.41, 9.05, 12.912], [5.654, 3.797, 18.85], [4.022, 2.957, 18.207], [10.259, 8.765, 17.804], [7.651, 8.754, 14.854], [7.992, 4.616, 19.498], [3.6, 5.441, 15.294], [2.268, 6.632, 14.89], [3.605, 3.88, 13.08], [7.032, 4.192, 14.476], [5.721, 6.706, 18.453], [6.762, 6.701, 13.78], [7.641, 10.632, 15.816], [9.496, 7.132, 18.23], [9.067, 5.856, 14.998], [8.53, 2.121, 12.109], [6.176, 5.264, 13.872], [5.55, 9.407, 18.098]]}, "run_times": ["melt and quench of 2 cells with the learned potential PET-MAD, 64 runs (169 atoms): 2,091 to 5,476 s each on 4 vCPUs (AMD EPYC, Intel Xeon).", "r²SCAN relaxation, 128 runs (169 atoms): 141 to 1,250 s each on 16 vCPUs (AMD EPYC, Intel Xeon).", "HSE06 single point, 4 runs (169 atoms): 439 to 1,078 s each on 16 vCPUs (AMD EPYC, Intel Xeon)."]}